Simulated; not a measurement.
{"property": "binding of a point defect to a dislocation", "host": "AlAs", "host_structure": "zinc-blende", "dislocation": "90° Shockley partial", "burgers_vector": "1/6⟨112⟩, 2.32 Å long", "line": "⟨110⟩", "glide_plane": "{111}", "core": "As core", "form": "glide set, with the double-period reconstruction", "defect": "Bi in place of As", "series": ["Substitutes for As, and its vacancy, at the 90° Shockley partial (As core; double period) in AlAs, by defect", "Bi in place of As at the dislocations of AlAs, by dislocation"], "definition": "The defect's energy in the perfect crystal less that at its best place found at the core, each over the same cell without it, so that a positive value means attraction. The defect is defined by the atoms added and removed, and may take any shape. The main value has the Fermi level at the middle of each method's own gap, and on each side the charge that HSE06 makes stable there, among those found. The cores' own bands keep their filling.", "cell": "A periodic cell of 576 atoms, 16.1 Å long along the line, has two straight dislocations of opposite sign, joined by a ribbon of intrinsic stacking fault. Each lies 20 Å from the nearest other, and the cell was strained to cancel its mean stress, except along the line. The two cores are chemically unlike, and can carry opposite charges, which shifts each one's electrostatic potential. One dislocation takes the defect.", "method": "Plane-wave PAW DFT in our DFT code, at 0 K, with no vibrations or spin–orbit coupling. Every run has a cutoff of 330 eV (the middle of its fade, and below the program's default for many elements), with our DFT code's larger frozen core for As, and Gaussian smearing of 0.01 eV. r²SCAN relaxed the structures, at its own lattice. The values in HSE06 and a dielectric-dependent r²SCAN hybrid (12.1% exact exchange, which is 1/ε∞ in r²SCAN) are single points on those. Each supercell's energy follows our DFT code's search for lower electronic states, magnetic ones included. The reference is a perfect supercell of 576 atoms with the same length along the line. Forces are under 0.02 eV/Å, at the k-point (¼, ¼, ¼). Charged cells have Kumagai and Oba's correction, with r²SCAN's static permittivity (a mean of 10.3), and the two cells are aligned by the potential at the atoms farthest from the cores. A charge counts only where our own test finds its carriers bound to the defect, and not spread through the cell or along a core. A carrier that only a hybrid's own relaxation would trap is missed.", "search": "At the core the learned potential PET-MAD made 64 relaxations, from unlike sites and from random leaps. At each charge of the main search another learned potential relaxed 44 starts. DFT relaxed 25 structures: the lowest of those and some sites picked for their strain or bonding, and at other charges its own lowest and some with a bond opened. The perfect crystal was searched likewise, with 3 in DFT.", "known_errors": "This kind of calculation missed its small check against measurements. In Si, r²SCAN binds neutral O 44% and neutral B 90% more strongly than measured, and neutral Au 53% more weakly, though measurements average over sites. A weaker check of sites, mostly against images of nitride alloys, passed with 9 of 10: in eight cases in GaN, AlN and diamond (four from one experiment) r²SCAN puts the solute on the observed side of the core, as its size alone would, and in GaN it picks the dislocation that gathers more Al, but not the one that gathers more Mg. Binding energies in other hosts, and the charge levels, are unchecked. In 15 repeats, a cell with 1.8 times the atoms changed r²SCAN's binding by 0.025 eV (3%) on average, and by up to 0.08 eV (20%) for a charged dopant in GaAs. In 5, a longer line changed it by 0.016 eV (1%) on average. In 29 random cases, two searches from different seeds, one twice as wide and neither with exchanges of atoms, gave main values within 0.05 eV in 25. For a vacancy and an interstitial in SiC they differed by 0.6 and 0.7 eV (19 and 66%). In 6 cases the energy at some charge differed by over 0.1 eV, so the other charges and the levels are less sure. On 67 bindings in 14 semiconductors, r²SCAN in VASP differed by 0.024 eV (2%) on average, and at most by 0.18 eV (43%), for Cu in InP. That leaves out five in which VASP ended in another spin state, and those in which it gave no value. In 58 tests of r²SCAN, PBEsol and RPBE on small cells, these settings gave forces within 0.5% of those at 600 eV with the default cores.", "charge": {"at_the_core": 0, "in_the_perfect_crystal": 0}, "binding_energy_eV": {"r²SCAN": 0.69, "HSE06": 0.65, "dielectric-dependent r²SCAN hybrid": 0.67}, "agreement": "All find attraction. They span 0.04 eV, or 6% of their mean size.", "by_charge": {"+2": {"r²SCAN at the core": "changes the other dislocation's bonds, probably by passing carriers to it", "r²SCAN in the perfect crystal": "leaves holes in a band"}, "0": {"r²SCAN at the core": "3 Al + 1 As at 2.65–2.75 Å, 0.0 μB", "r²SCAN in the perfect crystal": "4 Al at 2.65 Å, 0.0 μB", "binding_eV": {"r²SCAN": 0.69, "HSE06": 0.65}}, "−1": {"r²SCAN at the core": "3 Al + 1 As at 2.66–2.77 Å, 1.0 μB, but not stable while the clean core is neutral, so the core itself may hold these carriers", "r²SCAN in the perfect crystal": "not calculated"}, "−2": {"r²SCAN at the core": "4 Al at 2.67–2.75 Å, 0.0 μB, but not stable while the clean core is neutral, so the core itself may hold these carriers", "r²SCAN in the perfect crystal": "leaves electrons in a band"}, "−3": {"r²SCAN at the core": "4 Al at 2.68–2.75 Å, 1.0 μB, but not stable while the clean core is neutral, so the core itself may hold these carriers", "r²SCAN in the perfect crystal": "not calculated"}}, "charge_levels": {"about": "Transitions between the charges that count, in eV above the perfect crystal's valence edge, so with no shallow, hydrogen-like ones. HSE06 has only the charges that r²SCAN makes stable, or nearly so, in or near its gap, at the core or in the crystal. The core's are given only within the window in which the clean core stays neutral, as judged by the clean array's bands and by opening a bond to trap two carriers. Here it's narrowed by a deeper trap, which separate runs found by relaxing a guest's charged form without the guest.", "r²SCAN": {"crystal's_gap": 1.81, "in_the_perfect_crystal": "none found", "window": [0.78, 0.96], "at_the_core": "none found", "binding_eV_with_the_Fermi_level_at_the_window's_ends": [0.69, 0.69]}, "HSE06": {"crystal's_gap": 2.09, "in_the_perfect_crystal": "none found", "window": [0.77, 1.23], "at_the_core": "none found", "binding_eV_with_the_Fermi_level_at_the_window's_ends": [0.65, 0.65]}}, "by_place": {"about": "r²SCAN's binding at each unlike place that it relaxed, with the charge 0 there and in the perfect crystal.", "columns": ["x from the core's middle (Å)", "y", "the clean site's volume (% over the crystal's)", "nearest atoms", "binding (eV)"], "rows": [[-0.3, -0.4, 2.9, "3 Al + 1 As at 2.65–2.75 Å", 0.69], [0.8, -0.4, 2.0, "3 Al + 1 As at 2.66–2.75 Å", 0.65], [3.2, -0.4, 5.3, "3 Al + 1 As at 2.67–2.75 Å", 0.59], [0.3, 3.0, 6.3, "4 Al at 2.68–2.73 Å", 0.37], [-9.1, 9.6, 0.1, "4 Al at 2.65–2.66 Å", 0.01, "between the dislocations"], [-2.1, -3.8, -6.1, "4 Al at 2.60–2.62 Å", -0.43]]}, "structures_in_r²SCAN": {"about": "Of the main states. Atoms are given in Å from the guest, with z along the line, and at the core y normal to {111}. The crystal's nearest neighbours are 2.46 Å apart. A Löwdin charge depends on its basis, and suits only a comparison of the two places.", "clean_core": {"period_ang": 8.03, "in_8.03_ang_of_line": {"rings_of_3_4_5_or_7_atoms": {"5": 4, "7": 8}, "atoms_without_their_four_usual_neighbours": {"As bonded to 3 Al and 1 As": 4}}, "shortest_and_longest_bonds_ang": {"Al–As": [2.39, 2.56], "As–As": [2.51, 2.51]}, "least_and_greatest_bond_angle_deg": [94, 133]}, "at_the_core": {"ang_from_the_core's_middle": 0.5, "side": "level with its middle", "clean_site's_Voronoi_volume_percent_over_the_crystal's": 2.9, "clean_site's_neighbours": {"Al": 3, "As": 1}, "electron's_potential_energy_at_the_clean_site_over_the_far_atoms'_eV": -1.1, "nearest_atoms": "3 Al + 1 As at 2.65–2.75 Å", "ang_off_its_site": 0.12, "host_atoms_that_moved_over_0.3_bonds": 0, "Lowdin_charge_e": 0.16, "moment_added_to_the_cell_muB": 0.0, "atoms": ["Bi 0.00 0.00 0.00", "Al 1.43 1.20 1.89", "Al 0.44 -2.63 -0.58", "Al -0.25 1.11 -2.50", "As -2.54 -0.01 1.04", "As 3.55 0.13 1.17", "As -2.48 0.14 -2.87", "As 0.67 3.51 1.40", "Al -3.62 1.01 -0.89", "As -1.83 -3.34 -0.79", "Al -2.86 -2.43 1.21", "As 1.63 -3.31 1.41", "As 1.23 -0.01 4.04", "Al 0.63 -2.42 3.45", "As 1.18 -0.02 -4.11", "Al -0.68 4.23 -0.66", "As 0.46 3.46 -2.69"]}, "in_the_perfect_crystal": {"nearest_atoms": "4 Al at 2.65 Å", "ang_off_its_site": 0.0, "host_atoms_that_moved_over_0.3_bonds": 0, "Lowdin_charge_e": -0.09, "moment_added_to_the_cell_muB": 0.0, "relaxation_volume_from_the_cell's_pressure_ang3": 15.5, "atoms": ["Bi 0.00 0.00 0.00", "Al -1.25 0.89 2.16", "Al -1.25 0.89 -2.16", "Al 0.00 -2.65 0.00", "Al 2.50 0.89 0.00", "As 0.00 0.00 4.06", "As 0.00 0.00 -4.06", "As 3.53 0.00 2.04", "As 1.18 -3.33 2.04", "As 3.53 0.00 -2.04", "As 1.18 -3.33 -2.04", "As -2.36 -3.33 0.00", "As 2.35 3.33 0.00", "As -3.53 0.00 2.03", "As -3.53 0.00 -2.03", "As -1.18 3.33 2.03", "As -1.18 3.33 -2.03"]}}, "run_times": ["r²SCAN relaxation of the host alone in the dipole's cell, with a search for lower electronic states, in our DFT code (576 atoms): 30 s on one H100.", "a search of a defect's sites and shapes, with the learned potential PET-MAD, 2 runs (576 atoms): 142 to 158 s each on 16 vCPUs (Intel Xeon).", "r²SCAN relaxation of the defect in the dipole's cell, with a search for lower electronic states, in our DFT code, 25 runs (576 atoms): 28 to 237 s each on one H100.", "relaxations with a learned potential, and not DFT, 8 runs (576 atoms): 6 to 18 s each on one shared H100.", "r²SCAN relaxation of the host after the guest has left, in the dipole's cell, with a search for lower electronic states, in our DFT code, 4 runs (576 atoms): 207 to 271 s each on one H100.", "HSE06 single point of the defect in the dipole's cell, with a search for lower electronic states, in our DFT code, 4 runs (576 atoms): 49 to 54 s each on one H100.", "HSE06 single point of the host alone in the dipole's cell, with a search for lower electronic states, in our DFT code (576 atoms): 49 s on one H100.", "r²SCAN relaxation of carriers that the clean core traps, in the dipole's cell, with a search for lower electronic states, in our DFT code, 2 runs (576 atoms): 32 to 213 s each on one H100.", "HSE06 single point of carriers that the clean core traps, in the dipole's cell, with a search for lower electronic states, in our DFT code (576 atoms): 50 s on one H100.", "dielectric-dependent r²SCAN hybrid single point of the defect in the dipole's cell, with a search for lower electronic states, in our DFT code (576 atoms): 69 s on one H100.", "dielectric-dependent r²SCAN hybrid single point of the host alone in the dipole's cell, with a search for lower electronic states, in our DFT code (576 atoms): 77 s on one H100.", "r²SCAN relaxation of the host alone in the perfect supercell, with a search for lower electronic states, in our DFT code (576 atoms): 24 s on one H100.", "r²SCAN relaxation of the defect in the perfect supercell, with a search for lower electronic states, in our DFT code, 3 runs (576 atoms): 27 to 48 s each on one H100.", "HSE06 single point of the defect in the perfect supercell, with a search for lower electronic states, in our DFT code (576 atoms): 51 s on one H100.", "HSE06 single point of the host alone in the perfect supercell, with a search for lower electronic states, in our DFT code (576 atoms): 50 s on one H100.", "dielectric-dependent r²SCAN hybrid single point of the defect in the perfect supercell, with a search for lower electronic states, in our DFT code (576 atoms): 72 s on one H100.", "dielectric-dependent r²SCAN hybrid single point of the host alone in the perfect supercell, with a search for lower electronic states, in our DFT code (576 atoms): 72 s on one H100."]}